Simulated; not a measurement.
{"title": "First ligand exchange, on 4H-SiC(0001), with one OH on each top Si atom: AlMe₃ monomer binds at O–H and loses Me as CH₄", "sort": "first ligand exchange", "process": "Steps of this sort occur in a precursor's half-cycle of atomic layer deposition. These molecules and this surface are one of many combinations that were calculated for comparison, and need not be a working process.", "equation": "O–H* + AlMe₃ → O–AlMe₂* + CH₄", "notation": "A star marks what is bound to the surface. Me is methyl. AlMe₃ arrives as a monomer. Such compounds can form dimers or chains, and the energies leave out what it takes to part those.", "surface": "4H-SiC(0001), with one OH on each top Si atom", "molecules": ["AlMe₃, trimethylaluminium (TMA)", "CH₄, methane"], "series": [{"series": "on several surfaces: AlMe₃ monomer binds at X–H and loses Me as CH₄", "what_changes": "the surface", "here": "4H-SiC(0001), with one OH on each top Si atom"}, {"series": "on 4H-SiC(0001), with one OH on each top Si atom: MMe₃ binds at O–H and loses Me as CH₄", "what_changes": "the central atom M", "here": "Al (monomer)"}], "method": {"slab": "The slab was cut from the bulk crystal, with 4 bilayers and an H-capped back. The lowest bilayer and its H are held. The best arrangements from annealing with the learned potential PET-MAD-S were at most 0.01 eV lower in DFT. The cell has r²SCAN+rVV10's own lattice constants. The full, ordered layer is an idealised ending. It ends on a hexagonally stacked bilayer, which is one of this polytype's two sorts of terrace. For this record DFT relaxed all but the 36 held atoms of the slab's 132 (Si₄₈C₄₈H₂₄O₁₂), in a periodic cell of 10.65 by 10.65 Å at 120° (0.98 nm²) that is 27.5 Å high. Any DFT that went into making the slab beforehand, as for its lattice constants, was done in our DFT code, another plane-wave PAW code.", "dft": "Plane-wave PAW DFT in VASP 6.6.1, with a cutoff of 500 eV, the Γ point alone, Gaussian smearing of 0.01 eV and a dipole correction. Each gas is one molecule in a box, at the same cutoff. The PAW datasets are VASP's Al, C_GW_new, H_GW, O_GW_new and Si, whose projectors are applied in real space on slabs. Structures were converged on r²SCAN+rVV10's own forces, to 0.03 eV/Å unless a doubt says otherwise, by our optimiser, in which a learned potential only chooses the next point. Each energy is then a single point from a fresh start, with its total moment held at a whole number. Where a closed shell on a slab had orbitals that polarise easily, or a narrow gap, a start with opposed moments was tried too, and a triplet if that won, if the gap was narrow or, in r²SCAN+rVV10, if one atom had filled and empty levels close together. A molecule with a small gap was tried at other total moments. Other methods began from r²SCAN+rVV10's moments, and on a slab kept an open shell's total. The lowest state is given, and that search can miss a lower one. The values in HSE06-D3(BJ), rev-vdW-DF2 and RPBE are such single points on r²SCAN+rVV10's structures, and not those methods' own minima or saddles. RPBE has no dispersion term, so can put a state that dispersion binds, as it does a large adsorbed molecule, far too high. Short launches in RPBE start each run, seed its spins, and print the charges of r²SCAN+rVV10's orbitals, which they then hold still. Their energies and forces, of which VASP can warn, aren't used.", "search": "Paths were searched with the potential PET-MAD (PET-MAD-S 1.6, learned from r²SCAN without spin), with D3(BJ) added. From 12 choices of reacting atoms it relaxed 240 poses with the bonds half made, tried to climb from 33 of them to saddles, and drove the bonds from 20 other starts, and found 50 paths, repeats included. The choices were of these sorts: at an OH bonded to one Si, with that group's own hydrogen; at an OH bonded to one Si, with the proton of a neighbour, an OH bonded to one Si; at an OH bonded to one Si, with that group's own hydrogen, from a start that also touches an OH bonded to one Si. A second learned potential made 166 further searches for saddles and relaxed 200 poses of the adsorbed gas. The path that is given began as the second potential's proposal. 10 of the lowest paths were then tried in DFT. The record gives one that runs downhill from the gas if there is one, and otherwise the lowest, preferring those without side reactions. Each saddle has a negative curvature in DFT, and was followed down on both sides. A lower path, or another reaction altogether, may exist. Any barrier between the gas and the path's start wasn't searched for in DFT.", "clusters": "A value “on a cluster” is the slab's in HSE06-D3(BJ), plus the named method's less HSE06-D3(BJ)'s on C4H17AlO2Si2, which is cut from each structure around the reacting atoms, with H on its 6 cut bonds. A gas is its own cluster. Those runs are PySCF's, all-electron and scalar-relativistic (X2C), with density fitting and no counterpoise correction. The functionals are in x2c-TZVPPall with added diffuse functions, and the VV10 and rVV10 terms are evaluated on densities that were converged without them. CCSD(T) is on restricted Hartree–Fock orbitals in x2c-TZVPPall, with a frozen core, and without the empty natural orbitals that MP2 and HSE06 hardly fill. MP2 adds those orbitals and the step to x2c-QZVPPall with diffuse functions, without extrapolating. Whatever the cluster leaves out, such as most of a molecule's binding by dispersion, stays the hybrid's. As a test of the cut, the change from r²SCAN+rVV10 to HSE06-D3(BJ) in the barrier differs by 0.01 eV between cluster and slab, or 1% of that value. In six other cases, ωB97M-V's values on a cluster lay a mean 0.07 eV (6%) from its values on the whole slab in our DFT code, mostly binding more, and 0.19 eV (25%) for one adsorption.", "zero_point_terms": "They are harmonic, from the vibrations of 19 atoms at and around the reacting bonds, with all the others held. Each is for r²SCAN+rVV10's own states, and needn't suit a method whose value is between others. DFT's are from central differences of 0.03 Å, which soften the turning of an X–H, so that a free H₂'s or HF's reads up to about 200i cm⁻¹. "}, "known_errors": ["This sort of step missed our check against measurements. Against 4 measured apparent activation energies, of silanes with silica's OH and of water with Al–CH₃, with zero-point terms added, r²SCAN+rVV10 was off by 0.27 eV on average (31% of their mean size), and too low in 2. On the same structures the error was 0.26 eV (30%) in HSE06-D3(BJ), 0.28 eV (33%) in rev-vdW-DF2, 0.48 eV (56%) in RPBE. Of 5 differences over 0.3 eV between those cases, r²SCAN+rVV10 had the right sign in 3, and was off by 0.45 eV (55%) on average. One reference was measured in supercritical CO₂, and one is our slope through two measured rates. No barrier of a metal precursor, or on a nitride, was checked. As a rough test of energies, one molecule's ligand exchanges in r²SCAN+rVV10 released this share of a whole cycle's measured heat, which includes the film's condensation: 72% for Al₂O₃. These checks, and any counts of repeated searches, are from calculations in our DFT code, another code. On our DFT code's structures for 81 cases, VASP's barriers and energies differed from that code's by a mean 0.016 eV in r²SCAN+rVV10 (1.4% of their mean size), by 0.009 eV or less in HSE06-D3(BJ) and RPBE (under 1%), and by 0.031 eV in rev-vdW-DF2 (3%). In the 38 quickest of 64 cases that were repeated whole, r²SCAN+rVV10's values differed by a median 0.013 eV (1%). But three of those searches ended with another path or site, and had values up to fourfold, or 1.5 eV, apart.", "In 97 random steps of this kind, searched with one potential, a second search with twice the tries found a path more than 0.1 eV lower, or one with no barrier, in 16, where barriers averaged 0.9 eV. Three slower ones hadn't ended, and neither search can find a mechanism that wasn't among its routes.", "In our DFT code, a finer k-mesh moved barriers and reaction energies by under 0.01 eV on average (under 1%), and by 0.17 eV at most.", "Energies are electronic ones, extrapolated to no smearing, with no zero-point, thermal or entropy terms and no spin–orbit coupling. They hold for this slab and coverage, and the slab's size wasn't varied for this case."], "doubts": ["Some of these results are doubtful; see the notes after them."], "reacting_bonds": {"site_and_mechanism": "at an OH bonded to one Si, with that group's own hydrogen, from a start that also touches an OH bonded to one Si", "bonds_to_form": ["H126–C134", "Al133–O125"], "bonds_to_break": ["O125–H126", "Al133–C134"], "pairs_that_the_search_drew_together": ["Al133–O111"]}, "outcome": "One saddle was found on the path.", "values": [{"quantity": "barrier", "definition": "The energy of the saddle less that of the path's start.", "eV": {"r²SCAN+rVV10": 0.47, "CCSD(T) on a cluster": 0.65, "HSE06-D3(BJ)": 0.55, "rev-vdW-DF2": 0.41, "RPBE": 0.53, "ωB97M-V on a cluster": 0.63}, "agreement": "The slab's 3 methods with dispersion span 0.14 eV, or 30% of r²SCAN+rVV10's value.", "zero_point_term_to_add_eV": {"r²SCAN+rVV10": -0.09}}, {"quantity": "saddle's energy from the gas", "definition": "The energy of the saddle less that of the reactants apart. It's negative where the saddle lies below the gas's level.", "eV": {"r²SCAN+rVV10": -0.37, "CCSD(T) on a cluster": -0.16, "HSE06-D3(BJ)": -0.26, "rev-vdW-DF2": -0.26, "RPBE": 0.9, "ωB97M-V on a cluster": -0.17}, "agreement": "The slab's 3 methods with dispersion agree on the sign, and span 0.11 eV, or 30% of r²SCAN+rVV10's value. RPBE, without dispersion, has the opposite sign to r²SCAN+rVV10.", "zero_point_term_to_add_eV": {"r²SCAN+rVV10": -0.01}}, {"quantity": "reverse barrier", "definition": "The energy of the saddle less that of the path's end.", "eV": {"r²SCAN+rVV10": 2.24, "CCSD(T) on a cluster": 2.53, "HSE06-D3(BJ)": 2.28, "rev-vdW-DF2": 2.15, "RPBE": 2.29, "ωB97M-V on a cluster": 2.44}, "agreement": "The slab's 3 methods with dispersion span 0.13 eV, or 6% of r²SCAN+rVV10's value.", "zero_point_term_to_add_eV": {"r²SCAN+rVV10": -0.1}}, {"quantity": "largest rise", "definition": "Each method's own largest rise from one state to a later one, between the reactants and the products, among the states that it calculated. In r²SCAN+rVV10 it's from the path's start to the saddle.", "eV": {"r²SCAN+rVV10": 0.47, "CCSD(T) on a cluster": 0.65, "HSE06-D3(BJ)": 0.55, "rev-vdW-DF2": 0.41, "RPBE": 0.9, "ωB97M-V on a cluster": 0.63}, "agreement": "The slab's 3 methods with dispersion span 0.14 eV, or 30% of r²SCAN+rVV10's value.", "zero_point_term_to_add_eV": {"r²SCAN+rVV10": -0.09}}, {"quantity": "adsorption energy", "definition": "The energy of the path's start less that of the reactants apart. It's negative where the gas binds, before it reacts. Only places near the reacting sites were searched.", "eV": {"r²SCAN+rVV10": -0.84, "CCSD(T) on a cluster": -0.81, "HSE06-D3(BJ)": -0.82, "rev-vdW-DF2": -0.68, "RPBE": 0.36, "ωB97M-V on a cluster": -0.8}, "agreement": "The slab's 3 methods with dispersion agree on the sign, and span 0.16 eV, or 19% of r²SCAN+rVV10's value. RPBE, without dispersion, has the opposite sign to r²SCAN+rVV10.", "zero_point_term_to_add_eV": {"r²SCAN+rVV10": 0.08}}, {"quantity": "reaction energy", "definition": "The energy of the products apart less that of the reactants apart. It's negative where the step releases energy. The surface after was relaxed from this path's end, and may not be in its lowest form.", "eV": {"r²SCAN+rVV10": -2.43, "CCSD(T) on a cluster": -2.53, "HSE06-D3(BJ)": -2.37, "rev-vdW-DF2": -2.26, "RPBE": -1.51, "ωB97M-V on a cluster": -2.45}, "agreement": "The slab's 3 methods with dispersion agree on the sign, and span 0.17 eV, or 7% of r²SCAN+rVV10's value. RPBE, without dispersion, has the same sign as r²SCAN+rVV10.", "zero_point_term_to_add_eV": {"r²SCAN+rVV10": 0.07}}, {"quantity": "reaction energy before anything leaves", "definition": "The energy of the path's end less that of the reactants apart.", "eV": {"r²SCAN+rVV10": -2.61, "CCSD(T) on a cluster": -2.69, "HSE06-D3(BJ)": -2.54, "rev-vdW-DF2": -2.42, "RPBE": -1.39, "ωB97M-V on a cluster": -2.61}, "agreement": "The slab's 3 methods with dispersion agree on the sign, and span 0.19 eV, or 7% of r²SCAN+rVV10's value. RPBE, without dispersion, has the same sign as r²SCAN+rVV10.", "zero_point_term_to_add_eV": {"r²SCAN+rVV10": 0.09}}, {"quantity": "desorption energy of what leaves", "definition": "The energy of the products apart less that of the path's end. It includes the surface's relaxation afterwards, and no barrier to it was searched for.", "eV": {"r²SCAN+rVV10": 0.18, "CCSD(T) on a cluster": 0.16, "HSE06-D3(BJ)": 0.17, "rev-vdW-DF2": 0.15, "RPBE": -0.12, "ωB97M-V on a cluster": 0.16}, "agreement": "The slab's 3 methods with dispersion agree on the sign, and span 0.03 eV, or 17% of r²SCAN+rVV10's value. RPBE, without dispersion, has the opposite sign to r²SCAN+rVV10.", "zero_point_term_to_add_eV": {"r²SCAN+rVV10": -0.02}}], "rate_constants": {"about": "log₁₀ of rates in s⁻¹ over one saddle at one site, by harmonic transition-state theory. Each takes its method's energies, and r²SCAN+rVV10's quantum vibrations of the atoms that the zero-point terms cover, with those under 50 cm⁻¹ raised to that. The spread is that of the methods with dispersion. It isn't the whole error, since tunnelling, other paths, anharmonic motion and the other atoms' entropy are left out. None is given where a barrier is too low for the theory, or from a molecule that the method binds by under 3kT. They haven't been checked against measurements, and aren't rates of growth or etching.", "tables": [{"of": "From the gas over the saddle. It's for a free site and an ideal gas at 1 Torr, and holds while adsorbed molecules mostly desorb again. None is given where they would mostly fill the site.", "rates": [{"celsius": 100, "log10_per_second": {"r²SCAN+rVV10": 3.9, "CCSD(T) on a cluster": 1.2, "HSE06-D3(BJ)": 2.5, "rev-vdW-DF2": 2.5, "RPBE": -13.2, "ωB97M-V on a cluster": 1.3}, "spread_in_decades": 2.7}, {"celsius": 200, "log10_per_second": {"r²SCAN+rVV10": 2.8, "CCSD(T) on a cluster": 0.6, "HSE06-D3(BJ)": 1.7, "rev-vdW-DF2": 1.7, "RPBE": -10.7, "ωB97M-V on a cluster": 0.7}, "spread_in_decades": 2.2}, {"celsius": 300, "log10_per_second": {"r²SCAN+rVV10": 2.1, "CCSD(T) on a cluster": 0.3, "HSE06-D3(BJ)": 1.2, "rev-vdW-DF2": 1.2, "RPBE": -9.0, "ωB97M-V on a cluster": 0.4}, "spread_in_decades": 1.8}, {"celsius": 400, "log10_per_second": {"r²SCAN+rVV10": 1.6, "CCSD(T) on a cluster": 0.1, "HSE06-D3(BJ)": 0.8, "rev-vdW-DF2": 0.8, "RPBE": -7.9, "ωB97M-V on a cluster": 0.1}, "spread_in_decades": 1.5}]}, {"of": "From the path's start over the saddle. The molecule can desorb instead, so this doesn't rank gases by how readily they react.", "rates": [{"celsius": 100, "log10_per_second": {"r²SCAN+rVV10": 7.2, "CCSD(T) on a cluster": 4.7, "HSE06-D3(BJ)": 6.1, "rev-vdW-DF2": 8.0, "RPBE": null, "ωB97M-V on a cluster": 5.0}, "spread_in_decades": 3.3}, {"celsius": 200, "log10_per_second": {"r²SCAN+rVV10": 8.3, "CCSD(T) on a cluster": 6.4, "HSE06-D3(BJ)": 7.4, "rev-vdW-DF2": 8.9, "RPBE": null, "ωB97M-V on a cluster": 6.6}, "spread_in_decades": 2.5}, {"celsius": 300, "log10_per_second": {"r²SCAN+rVV10": 9.0, "CCSD(T) on a cluster": 7.4, "HSE06-D3(BJ)": 8.3, "rev-vdW-DF2": 9.5, "RPBE": null, "ωB97M-V on a cluster": 7.6}, "spread_in_decades": 2.1}, {"celsius": 400, "log10_per_second": {"r²SCAN+rVV10": 9.5, "CCSD(T) on a cluster": 8.1, "HSE06-D3(BJ)": 8.9, "rev-vdW-DF2": 9.9, "RPBE": null, "ωB97M-V on a cluster": 8.3}, "spread_in_decades": 1.8}]}, {"of": "Backwards from the path's end over the saddle. The molecule can desorb instead, so this doesn't rank gases by how readily they react.", "rates": [{"celsius": 100, "log10_per_second": {"r²SCAN+rVV10": -18.5, "CCSD(T) on a cluster": -22.3, "HSE06-D3(BJ)": -19.0, "rev-vdW-DF2": -17.3, "RPBE": null, "ωB97M-V on a cluster": -21.1}, "spread_in_decades": 5.0}, {"celsius": 200, "log10_per_second": {"r²SCAN+rVV10": -12.5, "CCSD(T) on a cluster": -15.5, "HSE06-D3(BJ)": -12.9, "rev-vdW-DF2": -11.5, "RPBE": null, "ωB97M-V on a cluster": -14.5}, "spread_in_decades": 4.0}, {"celsius": 300, "log10_per_second": {"r²SCAN+rVV10": -8.6, "CCSD(T) on a cluster": null, "HSE06-D3(BJ)": -8.9, "rev-vdW-DF2": null, "RPBE": null, "ωB97M-V on a cluster": null}}]}]}, "notes": ["A separate search over sites and conformers found no product of this equation alone that lies more than 0.05 eV below this path's.", "HSE06-D3(BJ)'s exact exchange is on VASP's coarser grid (PRECFOCK = Fast). "], "states": {"about": "All of these are r²SCAN+rVV10's, unless a key names another method. An atom's number is its place in the cell, and a bonded neighbour is any atom within about 1.3 times the sum of the covalent radii, which at a saddle can be a mere contact. Energies count from the surface before the step, with any arriving gas far away. An imaginary wavenumber is from DFT's curvature along a direction that the optimiser's model gave, so its size is roughly a lower limit. Stiff vibrations are the harmonic ones above 1300 cm⁻¹, of the atoms around the reacting bonds alone. A slab's gap and edges are those of the whole thin slab at its k-points, surface states and underside included, so they aren't the material's own. Where a molecule has no bound empty level, its LUMO is a state of its box. The dipole is the whole cell's, and is positive where its positive end is on top. Bader's charges are from VASP's smooth valence density, in basins that critic2 found, and in tests lay up to 0.23 e from those of our DFT code (about 6% of Si's, and 10% of H's). ", "in_order": [{"state": "the surface before the step", "is": "a minimum", "lengths_Å": {"O125–H126": 0.97}, "stiff_vibrations_per_cm": [3642, 3656], "bonded_neighbours_Å": {"O111": "H112 0.97, Si86 1.65", "O125": "H126 0.97, Si93 1.65", "H126": "O125 0.97"}, "bader_charges_e": {"O111": -1.47, "O125": -1.48, "H126": 0.67}, "gap_eV": {"r²SCAN+rVV10": 2.78, "HSE06-D3(BJ)": 3.38}, "band_edges_from_the_vacuum_eV": {"r²SCAN+rVV10": {"highest_filled": -5.79, "lowest_empty": -3.01}, "HSE06-D3(BJ)": {"highest_filled": -6.3, "lowest_empty": -2.92}}, "dipole_e_Å": -0.86}, {"state": "the arriving gas", "is": "a molecule of AlC₃H₉", "lengths_Å": {"Al133–C134": 1.95}, "bonded_neighbours_Å": {"Al133": "C138 1.95, C134 1.95, C142 1.95", "C134": "H137 1.09, H136 1.10, H135 1.10, Al133 1.95"}, "bader_charges_e": {"Al133": 2.25, "C134": -0.64}, "homo_lumo_gap_eV": {"r²SCAN+rVV10": 5.73, "HSE06-D3(BJ)": 6.39}}, {"state": "the path's start", "is": "a minimum", "energy_eV": -0.84, "lengths_Å": {"H126–C134": 2.04, "Al133–O125": 3.58, "O125–H126": 0.97, "Al133–C134": 1.99, "Al133–O111": 2.06}, "bonded_neighbours_Å": {"O111": "H112 1.00, Si86 1.71, Al133 2.06", "O125": "H126 0.97, Si93 1.64", "H126": "O125 0.97", "Al133": "C142 1.97, C138 1.98, C134 1.99, O111 2.06", "C134": "H136 1.09, H137 1.10, H135 1.10, Al133 1.99"}, "bader_charges_e": {"O111": -1.55, "O125": -1.49, "H126": 0.67, "Al133": 2.31, "C134": -0.68, "sum over the atoms from the gas": 0.06}, "gap_eV": {"r²SCAN+rVV10": 2.63, "HSE06-D3(BJ)": 3.33}, "dipole_e_Å": -1.25}, {"state": "the saddle", "is": "a saddle", "energy_eV": -0.37, "lengths_Å": {"H126–C134": 1.34, "Al133–O125": 2.94, "O125–H126": 1.28, "Al133–C134": 2.13, "Al133–O111": 1.93}, "angles_deg": {"O125–H126–C134": 164, "Al133–C134–H126": 69, "H126–O125–Al133": 38, "C134–Al133–O125": 59}, "imaginary_wavenumber_per_cm": 933, "bonded_neighbours_Å": {"O111": "H112 1.00, Si86 1.73, Al133 1.93", "O125": "Si93 1.60", "H126": "C134 1.34", "Al133": "O111 1.93, C138 1.96, C142 1.96, C134 2.13", "C134": "H136 1.09, H137 1.09, H135 1.10, H126 1.34, Al133 2.13"}, "bader_charges_e": {"O111": -1.56, "O125": -1.5, "H126": 0.43, "Al133": 2.34, "C134": -0.56}, "gap_eV": {"r²SCAN+rVV10": 2.77, "HSE06-D3(BJ)": 3.37}, "dipole_e_Å": -0.94}, {"state": "the path's end", "is": "a minimum", "energy_eV": -2.61, "lengths_Å": {"H126–C134": 1.09, "Al133–O125": 1.79, "O125–H126": 2.8, "Al133–C134": 3.76, "Al133–O111": 2.01}, "bonded_neighbours_Å": {"O111": "H112 0.99, Si86 1.72, Al133 2.01", "O125": "Si93 1.62, Al133 1.79", "H126": "C134 1.09", "Al133": "O125 1.79, O111 2.01, C142 1.97, C138 1.97", "C134": "H135 1.09, H137 1.09, H136 1.09, H126 1.09"}, "bader_charges_e": {"O111": -1.54, "O125": -1.63, "H126": -0.01, "Al133": 2.37, "C134": -0.01}, "gap_eV": {"r²SCAN+rVV10": 2.58, "HSE06-D3(BJ)": 3.28}, "dipole_e_Å": -1.14}, {"state": "the surface after the step", "is": "a minimum", "lengths_Å": {"Al133–O125": 1.79, "Al133–O111": 2.01}, "bonded_neighbours_Å": {"O111": "H112 0.99, Si86 1.72, Al133 2.01", "O125": "Si93 1.62, Al133 1.79", "Al133": "O125 1.79, O111 2.01, C142 1.97, C138 1.97"}, "bader_charges_e": {"O111": -1.54, "O125": -1.63, "Al133": 2.37}, "gap_eV": {"r²SCAN+rVV10": 2.57, "HSE06-D3(BJ)": 3.27}, "band_edges_from_the_vacuum_eV": {"r²SCAN+rVV10": {"highest_filled": -6.15, "lowest_empty": -3.59}, "HSE06-D3(BJ)": {"highest_filled": -6.76, "lowest_empty": -3.48}}, "dipole_e_Å": -1.17}, {"state": "the leaving gas", "is": "a molecule of CH₄", "lengths_Å": {"H126–C134": 1.09}, "bonded_neighbours_Å": {"H126": "C134 1.09", "C134": "H136 1.09, H137 1.09, H126 1.09, H135 1.09"}, "bader_charges_e": {"H126": 0.0, "C134": 0.11}, "homo_lumo_gap_eV": {"r²SCAN+rVV10": 9.68, "HSE06-D3(BJ)": 10.15}}]}, "structures": {"about": "Positions in Å of the reacting groups and the atoms that hold them, with the vacuum along +z. The slab is periodic in its plane, so two bonded atoms may be printed a cell apart. The minima and saddles are r²SCAN+rVV10's.", "the path's start": "Si86 -2.66 7.70 15.28; Si93 0.03 9.22 15.27; O111 -2.75 7.82 16.98; H112 -3.64 8.23 17.16; O125 0.25 9.20 16.90; H126 -0.48 9.18 17.55; Al133 -2.27 7.72 18.97; C134 -1.13 9.26 19.48; H135 -1.39 9.30 20.55; H136 -1.39 10.25 19.10; H137 -0.04 9.16 19.47; C138 -1.40 6.03 19.53; H139 -0.30 6.06 19.49; H140 -1.72 5.08 19.10; H141 -1.65 5.96 20.60; C142 -4.11 7.97 19.62; H143 -4.12 7.80 20.70; H144 -4.49 8.99 19.47; H145 -4.85 7.28 19.19", "the saddle": "Si86 -2.64 7.72 15.25; Si93 0.03 9.21 15.34; O111 -2.74 7.88 16.97; H112 -3.66 8.24 17.15; O125 0.14 9.08 16.93; H126 -0.46 9.38 18.02; Al133 -2.00 8.19 18.73; C134 -0.78 9.86 19.23; H135 -0.84 9.36 20.21; H136 -1.49 10.69 19.23; H137 0.23 10.27 19.23; C138 -1.10 6.63 19.50; H139 -0.02 6.60 19.34; H140 -1.51 5.65 19.19; H141 -1.27 6.69 20.58; C142 -3.67 8.73 19.61; H143 -3.49 8.82 20.69; H144 -4.08 9.69 19.28; H145 -4.46 7.99 19.49", "the path's end": "Si86 -2.64 7.72 15.25; Si93 -0.01 9.21 15.34; O111 -2.59 7.87 16.96; H112 -3.47 8.18 17.27; O125 -0.05 9.11 16.95; H126 1.34 9.74 19.30; Al133 -1.18 8.56 18.22; C134 1.45 10.62 19.93; H135 1.12 10.39 20.94; H136 0.85 11.44 19.53; H137 2.50 10.91 19.95; C138 -0.52 7.09 19.35; H139 0.53 6.81 19.20; H140 -1.10 6.16 19.27; H141 -0.62 7.40 20.40; C142 -2.12 9.83 19.40; H143 -1.95 9.55 20.45; H144 -1.79 10.87 19.30; H145 -3.20 9.84 19.24"}, "notes_on_the_results": {"doubts": ["Another proposed path, which might be lower, came to nothing in DFT. It reacted in another way first."]}, "run_times": ["search for the step's paths with the learned potential PET-MAD and D3(BJ) (145 atoms): 7,141 s on 16 vCPUs (AMD EPYC).", "first guesses at the step's saddles with the learned potential PET-MAD and D3(BJ) (145 atoms): 797 s on 16 vCPUs (AMD EPYC).", "searches for saddles and their ends with a learned potential, and not DFT, 3 runs (145 atoms): 34 to 218 s each on one shared H100.", "relaxations with a learned potential, and not DFT, 2 runs (140 to 145 atoms): 26 to 65 s each on one shared H100.", "checks of the proposed structures with the learned potential PET-MAD and D3(BJ), 2 runs (145 atoms): 34 to 210 s each on 8 vCPUs (AMD EPYC).", "search for the lowest product with the learned potential PET-MAD and D3(BJ) (145 atoms): 685 s on 16 vCPUs (AMD EPYC).", "single points of a molecule or a capped cluster in HSE06-D3(BJ), ωB97M-V, r²SCAN+rVV10, in a triple-zeta basis, in PySCF, 7 runs (5 to 26 atoms): 16 to 282 s each on 8 vCPUs (AMD EPYC, Intel Xeon).", "CCSD(T) of a molecule or a capped cluster in a triple-zeta basis, with MP2 in a quadruple-zeta one, in PySCF, 3 runs (5 to 13 atoms): 11 to 125 s each on 8 vCPUs (AMD EPYC).", "CCSD(T) of a molecule or a capped cluster in a triple-zeta basis, with MP2 in a quadruple-zeta one, in PySCF, 4 runs (21 to 26 atoms): 420 to 1,080 s each on 16 vCPUs (AMD EPYC, Intel Xeon)."]}